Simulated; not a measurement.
{"formula": "HfP2O7", "space_group": "P2_1/c", "property": "electric field gradients and quadrupole couplings", "method": {"name": "r²SCAN", "program": "dft", "known_error": "In our tests on 74 crystals, 83 quadrupole couplings of various elements lay typically 10% from the measured ones, and within 25% four times in five, though small ones can be far off."}, "notes": ["The gradients are for atoms at rest. Vzz is the tensor's principal value of largest size. A coupling is the size of eQVzz/h, for the isotope's tabulated quadrupole moment Q (Stone, IAEA, INDC(NDS)-0833, 2021). A site's number counts its element's sites in the structure's order.", "Spin–orbit coupling is left out, which can move the gradients at and beside Hf. In our tests it moved some heavy elements' by next to nothing, and Bi's in Bi₂Se₃ by over half.", "The remaining notes are on the crystal's structure and ground state.", "The gap in r²SCAN is typically 20 to 30% too narrow, by our tests."], "caution": "The crystal's structure or ground state is in some doubt; see the notes after the results.", "values": {"sites": {"Hf": {"Vzz_1e21_V_per_m2": -3.11, "asymmetry": 0.77, "isotope": "177Hf", "quadrupole_coupling_size_MHz": 253, "highest_NQR_line_MHz": 50.8}, "P1": {"Vzz_1e21_V_per_m2": 4.23, "asymmetry": 0.05}, "P2": {"Vzz_1e21_V_per_m2": 4.33, "asymmetry": 0.13}, "O1": {"Vzz_1e21_V_per_m2": 9.8, "asymmetry": 0.06, "Vzz_axis": "towards a neighbouring P", "isotope": "17O", "quadrupole_coupling_size_MHz": 6.07, "highest_NQR_line_MHz": 1.82}, "O2": {"Vzz_1e21_V_per_m2": 9.7, "asymmetry": 0.08, "Vzz_axis": "towards a neighbouring P", "isotope": "17O", "quadrupole_coupling_size_MHz": 6.0, "highest_NQR_line_MHz": 1.8}, "O3": {"Vzz_1e21_V_per_m2": 9.57, "asymmetry": 0.07, "Vzz_axis": "towards a neighbouring P", "isotope": "17O", "quadrupole_coupling_size_MHz": 5.93, "highest_NQR_line_MHz": 1.78}, "O4": {"Vzz_1e21_V_per_m2": 9.37, "asymmetry": 0.19, "Vzz_axis": "towards a neighbouring P", "isotope": "17O", "quadrupole_coupling_size_MHz": 5.8, "highest_NQR_line_MHz": 1.73}, "O5": {"Vzz_1e21_V_per_m2": 13.7, "asymmetry": 0.41, "Vzz_axis": "at 24° to its shortest bond (to P)", "isotope": "17O", "quadrupole_coupling_size_MHz": 8.5, "highest_NQR_line_MHz": 2.47}, "O6": {"Vzz_1e21_V_per_m2": 9.79, "asymmetry": 0.05, "Vzz_axis": "towards a neighbouring P", "isotope": "17O", "quadrupole_coupling_size_MHz": 6.06, "highest_NQR_line_MHz": 1.82}, "O7": {"Vzz_1e21_V_per_m2": 9.49, "asymmetry": 0.12, "Vzz_axis": "towards a neighbouring P", "isotope": "17O", "quadrupole_coupling_size_MHz": 5.87, "highest_NQR_line_MHz": 1.76}}}, "structure": {"cell": {"a": 5.36, "b": 12.884, "c": 10.101, "beta": 122.06}, "sites": [["Hf", "4e", 0.1001, 0.1485, 0.3408], ["P", "4e", 0.3165, 0.6896, 0.5678], ["P", "4e", 0.4262, 0.0267, 0.6949], ["O", "4e", 0.1145, 0.6763, 0.3936], ["O", "4e", 0.1771, 0.7457, 0.1367], ["O", "4e", 0.1775, 0.525, 0.1996], ["O", "4e", 0.3187, 0.1147, 0.5778], ["O", "4e", 0.3585, 0.575, 0.6359], ["O", "4e", 0.3874, 0.0511, 0.3268], ["O", "4e", 0.3827, 0.2296, 0.8867]], "relaxed_in": "r²SCAN", "starting_structure": "a calculated one from the Materials Project"}, "ground_state": {"method": "r²SCAN", "program": "dft", "energy_above_hull_meV_per_atom": 0, "magnetic_order": "none"}, "notes_on_the_results": {"notes": ["By Löwdin's projections, O1's p orbital along the axis of Vzz holds 1.55 electrons, and the two across it 1.78 each on average; O5's p orbital along the axis of Vzz holds 1.48 electrons, and the two across it 1.81 each on average; O6's p orbital along the axis of Vzz holds 1.55 electrons, and the two across it 1.78 each on average. These counts move charge from anions to cations, so they compare only between sites with like neighbours, and to about 0.03 electron. In our tests such counts followed large changes of a gradient, but not always those of about 10%.", "The remaining notes are on the crystal's structure and ground state.", "Learned potentials relaxed some other structures of this formula and put them higher, and DFT didn't calculate them, so one may still be lower."]}, "run_times": {"this_property": ["r²SCAN single point with electric field gradients (40 atoms, 60 k-points): 12 s on 16 vCPUs (AMD EPYC).", "r²SCAN single point (40 atoms, 60 k-points): 41 s on 16 vCPUs (Intel Xeon).", "Together these used 14 vCPU-minutes."]}}